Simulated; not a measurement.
{"formula": "Ti2Ni4Cu3", "space_group": "P-3m1", "property": "orbital make-up of the electronic states", "method": {"name": "r²SCAN, with Löwdin's projections of the states", "program": "our DFT code", "known_error": "In our tests on 61 crystals, our DFT code and VASP agreed within 0.05 eV on a centre and 1 point on a share nine times in ten, but another choice of orbitals often changes a share by 10 to 60% of itself, and typically moves a centre by 0.1 eV, or by 0.3 for an early metal's d and 0.7 for a metal's p."}, "notes": ["Our DFT code projects the states on free atoms' orbitals, made orthogonal by Löwdin's method, and our own script averages over energy, so counts and shares are approximate.", "A shell's centre is the mean energy of the middle 80% of its filled states, over all its element's atoms, and its marks are the means around their 10% and 90% points. Its count includes its share of the bonds, so a formally empty shell has one too.", "Energies are from the Fermi level, and states are counted down to −12 eV, or −17 for Ti 3d. A shell may have gaps between its marks, so its centre is a mean and needn't be a level. Weight in a distant band can pull a mark far out, and the centre too.", "Densities of states are of both spins, and are converged to about 5%, except beside narrow peaks and in dips. Those at the Fermi level are averaged over about 0.1 eV, so beside a steep edge they take in its tail.", "The rest of the states lies in shells that aren't named, such as most elements' outer s, or in no orbital, as between the atoms. Most metals' empty p shells aren't projected on, so their neighbours' counts and shares take in part of that weight."], "values": {"filled_shells": {"Ti 3d": {"electrons_per_atom": 3.0, "centre_eV": -2.57, "lower_mark_eV": -4.8, "upper_mark_eV": -0.4}, "Ni 3d": {"electrons_per_atom": 8.9, "centre_eV": -2.17, "lower_mark_eV": -3.9, "upper_mark_eV": -1.0}, "Cu 3d": {"electrons_per_atom": 9.7, "centre_eV": -3.19, "lower_mark_eV": -4.4, "upper_mark_eV": -1.6}}, "states_at_the_fermi_level_per_eV_per_atom": 0.46, "mean_states_per_eV_per_atom_in_ranges_from_the_fermi_level": {"−1.5 to 0 eV": 1.09, "−0.3 to 0 eV": 0.54, "0 to 0.3 eV": 0.57, "0 to 1.5 eV": 0.63}, "shares_at_the_fermi_level_percent": {"Ti 3d": 35, "Ni 3d": 35, "Cu 3d": 6, "the rest": 24}, "states_at_the_fermi_level_per_eV_per_atom_of_its_element": {"Ti 3d": 0.72, "Ni 3d": 0.36, "Cu 3d": 0.086}}, "structure": {"cell": {"a": 4.039, "c": 7.524}, "sites": [["Ti", "2d", "1/3", "2/3", 0.2202], ["Ni", "2c", 0, 0, 0.3326], ["Ni", "2d", "1/3", "2/3", 0.89], ["Cu", "1a", 0, 0, 0], ["Cu", "2d", "1/3", "2/3", 0.5592]], "relaxed_in": "r²SCAN", "starting_structure": "a calculated one from the Alexandria database"}, "ground_state": {"method": "r²SCAN", "program": "our DFT code", "energy_above_hull_meV_per_atom": 81, "magnetic_order": "none"}, "notes_on_the_results": {"notes": ["Within 1.5 eV of the Fermi level the density of states, per eV and atom and averaged over about 0.1 eV, is highest (2.48) at the lower end of that range. Within 1.5 eV of the Fermi level it is lowest (0.45) at +1.10 eV."]}, "run_times": {"this_property": ["Our DFT code, r²SCAN single point with density of states (9 atoms, 500 k-points, 3,249-point k-mesh for the density of states): 15 s on 16 vCPUs (AMD EPYC)."]}}